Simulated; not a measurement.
{"layers_of": "F", "formula": "F", "series": "Only the coverage changes.", "face": "hexagonal MoSi₂(10-11)", "about": "Part of a network of reactions for the thermal atomic layer deposition of MoSi2 on itself. The slab was cut from the crystal at rev-vdW-DF2's lattice (a = 4.612, c = 6.600 Å), and is 6.8 Å thick, with its lowest 45% of atoms held and Si outermost. In rev-vdW-DF2 it had the lowest surface energy, by only 0.7%, of 24 endings of 6 low-index faces that aren't polar, each in its smallest cell, at chemical potentials midway between those of the film's equilibria with its two neighbouring solids. In rev-vdW-DF2's tests of this slab with Cl, CO and an adatom, a finer k-mesh than the energies' moved an energy of adsorption by up to 0.02 eV (1.5%), a wider cell (where the site was the same) by 0.02 eV (1.3%), and more held layers by 0.03 eV (2.0%), where the percentages are of those energies' mean size. The solid MoSi2 of a cycle's reactions is the usual form, against which this one's static energy is +0.028 eV an atom in rev-vdW-DF2. The film is taken to be this form of the crystal, though it may grow in another, or be amorphous.", "method": "Plane-wave PAW DFT in our DFT code. rev-vdW-DF2 made the structures and vibrations, from starts that learned potentials proposed, and r²SCAN+rVV10, optB88-vdW and RPBE are single points on those structures. optB88-vdW is close kin to rev-vdW-DF2, so their agreement shows little. RPBE has no dispersion, so it binds large fragments too weakly, to the slab and to each other. A star marks what is adsorbed. Energies are electronic, with no zero-point energy unless they say so. PET-MAD ran with D3 dispersion. The slab is Mo18Si42, with its lowest 27 atoms held, in a cell of 1.07 nm² by 22.5 Å, with a dipole correction. Its k-mesh is 2×2 shifted for structures and 3×3 for energies, which are extrapolated from a Gaussian smearing of 0.2 eV. Each energy had a search for lower electronic states. rev-vdW-DF2's also tested for a magnet, and the other methods have spin only where it found one. Each layer is the lowest that was found with every copy whole and touching the slab, and with no atom of the slab over about 1.8 Å from its site. It has to repeat with the cell, so an order that doesn't fit is missed. Copies may not come within bonding distance, of about 1.25 single bonds, except by metal, Si or B atoms, or as bare P. Nothing here tests a layer against breaking up, or against a compound of the film.", "known_errors": ["Against 9 binding energies of H, O and small molecules on Ru, Rh and Ir, derived from measurements, the mean absolute error was 0.33 eV (29% of the mean size) in rev-vdW-DF2, 0.49 (43%) in r²SCAN+rVV10, 0.33 (29%) in optB88-vdW and 0.29 (25%) in RPBE. In rev-vdW-DF2, all of them were too strong. RPBE's error is mostly that of NH₃ and two alkanes, which it binds too weakly or not at all. In rev-vdW-DF2, 7 differences between them of over 0.2 eV (0.61 on average) were 25% off, and 100% had the right sign. So rev-vdW-DF2 missed our pass mark (0.2 eV and 25%, with differences under 50% off and 85% right in sign). Trends between faces are barely tested. No measured case had a halogen, a precursor or a large ligand, or was on Mo or a compound.", "Against the 7 densest layers seen in vacuum on Ru and Rh, the mean absolute error was 0.10 of a layer (17% of the mean size) in rev-vdW-DF2, 0.14 (23%) in r²SCAN+rVV10, 0.10 (17%) in optB88-vdW and 0.08 (14%) in RPBE. Ours end where one more molecule binds by under 30 kT, partly at assumed temperatures, and Cl's and Br's were 56% and 31% too dense in rev-vdW-DF2, though slow sticking may limit the measured ones. Against 2 measured falls of binding with coverage on Ru, the mean absolute error was 0.18 eV (41% of the mean size) in rev-vdW-DF2, 0.15 (34%) in r²SCAN+rVV10, 0.18 (40%) in optB88-vdW and 0.07 (16%) in RPBE. So rev-vdW-DF2 met our pass mark (20% in the layers, and 0.2 eV and 50% in the falls). No measured case was of a large ligand, or on Mo or a compound.", "For 42 random fragments and faces, a search twice as long from another seed differed by 0.010 eV a copy on average over 216 counts (4% of their mean change with coverage), and 0.24 at worst, where no atom of the slab had moved by over 0.8 Å. Where one had, it was 0.037 eV a copy on average over 69 counts (11% of their mean change with coverage), and 0.23 at worst.", "In 54 random cases with no spin in the narrower cells, VASP's r²SCAN+rVV10 gave the changes in a copy's mean energy with coverage within 0.011 eV of this program's on average (2.4% of their mean size), and 0.05 eV at worst."], "search": "At each count the learned potential PET-MAD began 64 to 96 relaxations, of ordered and random arrangements and of changes to the lowest. Another learned potential also ranked the lowest, with short anneals. DFT relaxed up to 4 of each count, and a lower one may exist.", "reaction": "½ F2(g) → F*", "how_to_read": "A further copy's energy is the mean for those added since the row before. Structures have z from the clean slab's highest atom. Only the last listed copy vibrates, with everything else still, and it needn't be a typical one.", "clean_face_in_rev-vdW-DF2": {"sides_Å": [[10.36, 0.0], [-1.12, 10.3]], "repeats_of_its_smallest_cell": 3, "work_function_eV": 5.07, "highest_atoms_Å": "Si 7.35 4.27 -2.24; Si 4.27 0.84 -2.24; Si 0.07 7.71 -2.24; Mo 5.42 5.99 -2.35; Mo 2.34 2.56 -2.35; Mo 8.50 9.43 -2.35; Mo 9.78 3.63 -1.65; Mo 6.70 0.19 -1.65; Mo 2.50 7.06 -1.65; Mo 5.26 3.06 -1.21; Mo 1.06 9.92 -1.21; Mo 8.34 6.49 -1.21; Si 0.32 1.28 -1.00; Si 6.47 8.15 -1.00; Si 3.40 4.71 -1.00; Si 7.66 2.41 -0.60; Si 3.46 9.27 -0.60; Si 0.38 5.84 -0.60; Si 1.50 3.45 0.00; Si 8.78 0.02 0.00; Si 4.57 6.89 0.00; Si 6.31 5.17 0.00; Si 3.23 1.74 0.00; Si 9.38 8.61 0.00"}, "layers": [{"copies": 1, "per_nm²": 0.9, "each_further_copy_eV": {"rev-vdW-DF2": -3.94, "r²SCAN+rVV10": -4.16, "optB88-vdW": -4.0, "RPBE": -3.68, "range": "0.48 eV, 12% of their mean size (0.22 eV without RPBE)", "signs": "agree"}, "in_rev-vdW-DF2": {"copies_by_their_bonds": {"F to 1 Si": 1}, "bonds_to_the_slab_Å": {"F–Si": "1.64"}, "mean_bader_charge_e": -0.88, "work_function_eV": 5.27, "largest_move_of_a_slab_atom_Å": 0.17, "the_last_copy's_wavenumbers_cm-1": "116 161 592", "structure_Å": "F 7.97 2.69 1.12"}}, {"copies": 4, "per_nm²": 3.7, "mean_of_all_copies_eV": {"rev-vdW-DF2": -3.94, "r²SCAN+rVV10": -4.21, "optB88-vdW": -4.0, "RPBE": -3.68}, "in_rev-vdW-DF2": {"copies_by_their_bonds": {"F to 1 Si": 3, "F to 1 Mo and 1 Si": 1}, "bonds_to_the_slab_Å": {"F–Mo": "2.32", "F–Si": "1.61 to 1.73"}, "to_the_nearest_other_copy_Å": "2.50 to 4.52", "mean_bader_charge_e": -0.86, "work_function_eV": 5.46, "largest_move_of_a_slab_atom_Å": 0.87, "the_last_copy_is_bonded": "F to 1 Mo and 1 Si", "the_last_copy's_wavenumbers_cm-1": "199 287 441", "structure_Å": "F 7.62 9.94 1.43; F 1.46 3.05 1.43; F 5.60 4.41 2.08; F -3.07 5.51 0.61"}}, {"copies": 6, "per_nm²": 5.6, "mean_of_all_copies_eV": {"rev-vdW-DF2": -3.94, "r²SCAN+rVV10": -4.17, "optB88-vdW": -4.01, "RPBE": -3.68}, "in_rev-vdW-DF2": {"copies_by_their_bonds": {"F to 1 Si": 5, "F to 1 Mo and 1 Si": 1}, "bonds_to_the_slab_Å": {"F–Mo": "2.39", "F–Si": "1.61 to 1.72"}, "to_the_nearest_other_copy_Å": "2.51 to 3.10", "mean_bader_charge_e": -0.85, "work_function_eV": 6.11, "largest_move_of_a_slab_atom_Å": 0.94, "the_last_copy_is_bonded": "F to 1 Mo and 1 Si", "the_last_copy's_wavenumbers_cm-1": "202 276 443", "structure_Å": "F -0.66 8.29 1.70; F 8.63 -0.31 1.42; F 2.44 1.01 2.12; F 7.89 2.70 1.17; F 3.74 9.53 1.14; F 4.15 2.07 0.62"}}, {"copies": 8, "per_nm²": 7.5, "mean_of_all_copies_eV": {"rev-vdW-DF2": -3.97, "r²SCAN+rVV10": -4.23, "optB88-vdW": -4.04, "RPBE": -3.69}, "in_rev-vdW-DF2": {"copies_by_their_bonds": {"F to 1 Si": 5, "F to 1 Mo and 1 Si": 2, "F to 2 Si": 1}, "bonds_to_the_slab_Å": {"F–Mo": "2.32 to 2.55", "F–Si": "1.59 to 2.02"}, "to_the_nearest_other_copy_Å": "2.51 to 3.24", "mean_bader_charge_e": -0.85, "work_function_eV": 5.91, "largest_move_of_a_slab_atom_Å": 1.46, "the_last_copy_is_bonded": "F to 2 Si", "the_last_copy's_wavenumbers_cm-1": "193 247 450", "structure_Å": "F 5.54 4.40 2.04; F 1.43 3.08 1.41; F 4.10 1.95 0.76; F 2.52 0.66 2.31; F 7.29 5.52 0.61; F 7.95 2.72 1.15; F 7.68 9.90 1.37; F 3.41 9.83 1.29"}}, {"copies": 12, "per_nm²": 11.2, "mean_of_all_copies_eV": {"rev-vdW-DF2": -3.97, "r²SCAN+rVV10": -4.23, "optB88-vdW": -4.05, "RPBE": -3.69}, "in_rev-vdW-DF2": {"copies_by_their_bonds": {"F to 1 Si": 10, "F to 1 Mo and 1 Si": 2}, "bonds_to_the_slab_Å": {"F–Mo": "2.41 to 2.52", "F–Si": "1.59 to 1.69"}, "to_the_nearest_other_copy_Å": "2.49 to 2.78", "mean_bader_charge_e": -0.85, "work_function_eV": 6.52, "largest_move_of_a_slab_atom_Å": 1.67, "the_last_copy_is_bonded": "F to 1 Si", "the_last_copy's_wavenumbers_cm-1": "198 221 612", "structure_Å": "F -0.10 8.91 0.74; F 7.59 10.24 1.46; F 0.08 6.61 1.75; F 7.29 3.06 1.68; F 5.28 4.52 2.08; F 8.30 7.84 2.07; F 1.28 3.06 1.40; F 7.23 5.33 0.64; F 2.61 8.23 1.81; F 3.53 1.45 1.67; F 2.76 5.71 1.73; F 4.77 7.12 1.12"}}, {"copies": 16, "per_nm²": 15.0, "mean_of_all_copies_eV": {"rev-vdW-DF2": -3.92, "r²SCAN+rVV10": -4.19, "optB88-vdW": -4.01, "RPBE": -3.6}, "in_rev-vdW-DF2": {"copies_by_their_bonds": {"F to 1 Si": 11, "F to 2 Si": 3, "F to 1 Mo and 1 Si": 2}, "bonds_to_the_slab_Å": {"F–Mo": "2.43 to 2.54", "F–Si": "1.58 to 1.92"}, "to_the_nearest_other_copy_Å": "2.37 to 2.57", "mean_bader_charge_e": -0.85, "work_function_eV": 6.2, "largest_move_of_a_slab_atom_Å": 1.38, "the_last_copy_is_bonded": "F to 1 Si", "the_last_copy's_wavenumbers_cm-1": "189 220 699", "structure_Å": "F -0.26 8.98 0.80; F 9.21 0.69 1.01; F -1.22 7.13 2.21; F 7.62 2.71 1.14; F 4.65 5.52 1.22; F 7.51 8.72 1.36; F 1.93 3.45 0.78; F 7.15 5.51 0.79; F 2.55 6.67 2.06; F 2.08 1.20 1.97; F 4.58 7.92 1.28; F 2.98 10.08 1.82; F 5.82 10.40 2.06; F 4.23 2.03 0.70; F 0.44 5.33 1.16; F 10.13 3.06 2.04"}}, {"copies": 18, "per_nm²": 16.9, "mean_of_all_copies_eV": {"rev-vdW-DF2": -3.86, "r²SCAN+rVV10": -4.13, "optB88-vdW": -3.96, "RPBE": -3.52}, "in_rev-vdW-DF2": {"copies_by_their_bonds": {"F to 1 Si": 15, "F to 1 Mo and 1 Si": 3}, "bonds_to_the_slab_Å": {"F–Mo": "2.34", "F–Si": "1.59 to 1.70"}, "to_the_nearest_other_copy_Å": "2.43 to 2.52", "mean_bader_charge_e": -0.84, "work_function_eV": 6.73, "largest_move_of_a_slab_atom_Å": 1.4, "the_last_copy_is_bonded": "F to 1 Si", "the_last_copy's_wavenumbers_cm-1": "195 240 626", "structure_Å": "F 3.10 5.75 1.76; F 7.10 6.21 2.13; F 5.97 4.40 0.63; F 6.19 9.18 1.76; F 0.93 7.50 1.53; F 8.21 4.06 1.53; F 4.01 2.78 2.13; F 9.05 7.83 0.63; F 5.13 0.63 1.53; F 1.99 3.38 0.58; F 8.15 10.25 0.59; F 0.31 4.86 1.62; F 2.89 0.97 0.63; F 7.60 1.43 1.62; F -0.19 9.64 2.13; F 0.03 2.32 1.76; F 5.07 6.81 0.59; F 3.39 8.30 1.62"}}, {"copies": 21, "per_nm²": 19.7, "mean_of_all_copies_eV": {"rev-vdW-DF2": -3.78, "r²SCAN+rVV10": -4.06, "optB88-vdW": -3.87, "RPBE": -3.41}, "in_rev-vdW-DF2": {"copies_by_their_bonds": {"F to 1 Si": 15, "F to 1 Mo and 1 Si": 3, "F to 2 Si": 3}, "bonds_to_the_slab_Å": {"F–Mo": "2.32 to 2.44", "F–Si": "1.58 to 1.94"}, "to_the_nearest_other_copy_Å": "2.33 to 2.60", "mean_bader_charge_e": -0.85, "work_function_eV": 7.11, "largest_move_of_a_slab_atom_Å": 1.69, "the_last_copy_is_bonded": "F to 1 Si", "the_last_copy's_wavenumbers_cm-1": "198 236 670", "structure_Å": "F 1.91 3.15 0.22; F 0.02 3.19 2.10; F 6.12 4.26 0.59; F 4.92 6.63 0.31; F 0.35 7.31 1.67; F 0.75 5.14 0.90; F 0.04 1.45 0.44; F 2.06 1.58 2.00; F 3.62 -0.18 2.16; F 4.01 9.00 0.78; F 6.33 8.57 0.85; F 6.50 6.20 2.14; F 7.84 2.41 0.94; F -0.31 9.26 0.48; F 8.46 8.09 2.16; F 5.23 10.74 2.02; F 8.75 0.14 1.50; F 2.98 7.18 2.06; F 4.29 1.92 0.70; F 3.37 4.95 1.17; F 8.41 4.73 1.77"}}], "denser_layers": "With 23 copies DFT's relaxations left no such layer: one of the slab's atoms left its site (1 start). So the last row is where the search ended, and a real layer may saturate before or after it.", "unevenness": "In rev-vdW-DF2 these counts lie above patches of a thinner and a denser layer: 6 (0.18 eV a cell). Either the copies gather into islands, or the denser layer rebuilds the face, or the cell or the search missed a lower arrangement.", "lower_structures": ["In rev-vdW-DF2, with 16 in the cell, a start in which one of the slab's atoms left its site ended 0.53 eV a cell lower, so that layer is at best metastable.", "In rev-vdW-DF2, with 18 in the cell, a start in which one of the slab's atoms left its site ended 0.56 eV a cell lower, so that layer is at best metastable.", "In rev-vdW-DF2, with 21 in the cell, a start in which one of the slab's atoms left its site ended 1.22 eV a cell lower, so that layer is at best metastable."], "doubts": ["Some of these results are doubtful; see the notes after them."], "notes_on_the_results": {"doubts": ["The layer of 20 has no energy. In DFT one of the slab's atoms left its site.", "With 4, 6, 8, 12, 16, 18, 21 in the cell, atoms of the slab move by up to 1.7 Å, which the listed structures don't show. So those energies include a lifting of atoms or a rebuilding of the face, which wasn't searched for itself. They can lie several eV a cell above the lowest, so no further copy's energy is listed between such a row and the next."]}, "run_times": ["a search for a fragment's layers with the learned potential PET-MAD (85 atoms): 4,457 s on 16 vCPUs (AMD EPYC).", "anneals by molecular dynamics, and relaxations with a learned potential, and not DFT, 10 runs (61 to 83 atoms): 72 to 156 s each on one shared H100.", "relaxations with a learned potential, and not DFT, 10 runs (61 to 83 atoms): 1 to 5 s each on one shared H100.", "rev-vdW-DF2 relaxation of a slab in our DFT code, 41 runs (60 to 83 atoms): 35 to 333 s each on 16 vCPUs (AMD EPYC, Intel Xeon).", "rev-vdW-DF2 single point on a slab in our DFT code, with a search for lower electronic states, 10 runs (60 to 81 atoms): 17 to 863 s each on 16 vCPUs (AMD EPYC, Intel Xeon).", "r²SCAN+rVV10 single point on a slab in our DFT code, with a search for lower electronic states, 9 runs (60 to 81 atoms): 61 to 218 s each on 16 vCPUs (AMD EPYC, Intel Xeon).", "optB88-vdW single point on a slab in our DFT code, with a search for lower electronic states, 9 runs (60 to 81 atoms): 29 to 101 s each on 16 vCPUs (AMD EPYC, Intel Xeon).", "RPBE single point on a slab in our DFT code, with a search for lower electronic states, 9 runs (60 to 81 atoms): 16 to 49 s each on 16 vCPUs (AMD EPYC, Intel Xeon).", "rev-vdW-DF2 force constants of an adsorbate by finite differences in our DFT code, 8 runs (61 to 81 atoms): 39 to 132 s each on 16 vCPUs (AMD EPYC, Intel Xeon)."]}